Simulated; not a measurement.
{"material": "amorphous SiO₂/largely crystalline HfO₂ with an oxide layer of 75% Sn and 25% Ca", "family": "dipole layers between amorphous silica and largely crystalline hafnia", "design": {"dopant": "Ca", "codopant": "Sn", "share": 75}, "added_cations_1e14_per_cm2": {"Ca": 1.81, "Sn": 5.44}, "method": "Learned potentials made this structure. NEP89 quenched the two films, and PET-MAD relaxed them, and then, with every mass set to 25 u, melted the middle of the stack at 5000 K, held it at 3200 K for 4.5 ps, cooled it to 1400 K in 9 ps and then to 100 K, and relaxed it. r²SCAN at 500 eV (PAW, Γ point, dipole correction) then relaxed it for up to 12 steps, towards 0.12 eV/Å. Atoms tagged 0 stayed where the potentials put them, and those tagged 2 moved as one body. The undoped stacks' and crystalline oxides' values were calculated beforehand in the DFT code, with the same PAW files. A threshold shift is the vacuum step of a blank, which is the same stack with a layer of HfO₂, less this stack's.", "check_against_measurements": "This method missed its check: for six elements, differences between mean shifts were 0.32 V off, where 0.25 was allowed and predicting no change gives 0.44. That supports a large change's direction, and not its size. The other quantities are unchecked. No measured shift was compared for Ca. No measured shift was compared for Sn.", "limits": "There is no silicon channel, gate metal or fixed charge, and the layer was put at the interface by hand. The potentials have no explicit long-range electrostatics. PET-MAD's energies favour large dipoles more than r²SCAN's do, so it probably exaggerates differences between layers. The slab's free faces can set its gap. The melt's height is fixed by an assumed volume for each oxide, which the added thickness mostly repeats.", "note": "This is one small glass. Its step scatters from glass to glass by 0.6 to 1.2 V, depending on the layer, so only the mean of many is a prediction. A state's shares are as the DFT code divides it among the atoms, and another division would give other shares.", "zero_of_the_shifts": "The blank only adds HfO₂ to HfO₂, which should shift nothing, yet its vacuum step lies 0.26 ± 0.05 V from that of the stack with no layer, for an unknown cause. So the zero of these shifts is unsure by about that much, and those from the blank were mostly more negative than the measured ones. This layer's mean shift is negative from the blank and positive from the stack with no layer, so the calculation doesn't show which way it moves a threshold.", "threshold_shift_of_all_cells_V": {"mean": -0.205, "standard_error": 0.081, "cells": 120, "mean_from_the_stack_with_no_layer": 0.043}, "r2SCAN": {"vacuum_step_hafnia_less_silica_eV": -0.715, "slab_gap_eV": 2.219, "highest_filled_state_shares": {"O": 0.95, "Si": 0.0, "Hf": 0.05, "Sn": 0.0, "Ca": 0.0}, "lowest_empty_state_shares": {"O": 0.58, "Si": 0.03, "Hf": 0.05, "Sn": 0.33, "Ca": 0.01}, "threshold_shift_V": -0.844, "largest_force_left_eV_per_angstrom": 0.109, "dopants": {"Ca": {"effective_coordination_number": 4.68, "oxygen_bond_angstrom": 2.326, "share_of_its_oxygens_on_Si": 0.4, "share_of_its_oxygens_on_Hf": 0.6}, "Sn": {"effective_coordination_number": 5.04, "oxygen_bond_angstrom": 2.041, "share_of_its_oxygens_on_Si": 0.44, "share_of_its_oxygens_on_Hf": 0.59}}, "Si_O_Si_bridges": 42, "oxygens_on_one_Si": 12, "O_O_bonds": 0}, "structure_from_the_learned_potentials": {"cell_angstrom": [10.5, 10.5, 29.0], "elements": "O O Si O O O O Si Si O O Si O O O Si O O Si Si Si O O Si O O O Si O O Si Si O O O O O Si Si O O O Si Si O O Si O O Si O O O O O O O O O Si O Si Si O O O O Si Si O O Si O Hf O Hf O Hf Hf O O Hf Hf O O O O Hf O O O O O O O Hf O Hf O Hf O Hf O O Hf O O Hf O O O Hf O Hf O O O O O Hf O O O Hf O O O O Hf Hf O Hf Hf Hf O O O Hf O O O O O Hf O O Sn O Sn Ca Sn O Sn O O O Sn O O O O O Ca Sn O O", "tags": "0111010001010011100100100000110011000100101011101110101000011010111101111122111211212222112221121111121221112222222211111211121212211212222112221111111111111111111111", "positions_angstrom": [[2.293, 9.936, 7.142], [7.747, 0.526, 9.926], [7.143, 8.221, 13.72], [2.93, 5.258, 10.926], [10.026, 10.475, 7.347], [9.995, 5.731, 12.106], [7.614, 9.796, 6.038], [3.198, 8.731, 6.547], [0.568, 2.601, 8.615], [3.904, 1.85, 12.802], [9.346, 1.275, 5.25], [2.597, 2.114, 11.869], [1.461, 1.271, 8.622], [9.196, 4.045, 5.381], [6.398, 2.742, 13.348], [6.425, 6.343, 9.739], [8.048, 7.531, 12.541], [6.15, 9.936, 8.194], [1.002, 10.329, 8.041], [7.746, 3.352, 12.723], [3.392, 6.002, 7.424], [3.493, 7.612, 7.7], [7.6, 5.014, 12.746], [0.441, 7.893, 5.747], [5.853, 1.203, 6.232], [0.282, 7.858, 7.389], [1.754, 5.787, 7.49], [6.083, 5.442, 6.689], [7.96, 6.078, 10.277], [3.222, 2.805, 10.512], [0.398, 6.431, 8.199], [9.341, 2.633, 6.171], [5.527, 5.284, 10.652], [1.458, 3.012, 12.737], [2.081, 8.043, 5.475], [0.166, 2.857, 7.073], [4.703, 9.292, 6.066], [2.895, 4.176, 9.67], [6.062, 10.117, 6.577], [10.09, 9.16, 5.166], [4.444, 2.749, 15.146], [6.029, 2.026, 8.693], [4.356, 5.523, 11.75], [9.2, 10.286, 5.942], [0.819, 9.468, 9.375], [1.365, 3.892, 9.195], [0.58, 10.432, 12.113], [9.614, 5.577, 7.603], [9.758, 0.655, 11.53], [4.801, 2.951, 13.571], [9.749, 2.349, 9.499], [6.267, 6.156, 8.132], [10.228, 6.368, 14.915], [4.55, 5.86, 6.222], [1.913, 0.687, 11.542], [10.116, 6.56, 5.235], [7.469, 5.895, 5.916], [5.995, 3.833, 6.693], [8.076, 2.392, 7.15], [6.197, 0.51, 9.41], [5.185, 0.045, 10.584], [9.087, 5.544, 6.027], [8.842, 1.517, 10.521], [3.85, 4.76, 8.393], [0.698, 8.83, 11.801], [2.971, 8.393, 10.544], [5.99, 7.821, 10.118], [1.386, 8.336, 10.357], [6.465, 2.39, 7.175], [8.056, 2.696, 11.327], [0.744, 6.91, 9.736], [8.524, 6.169, 11.795], [6.443, 4.761, 20.239], [6.2, 8.362, 18.809], [4.726, 0.586, 21.825], [8.218, 1.848, 23.404], [7.984, 7.591, 19.668], [1.234, 3.502, 19.705], [2.955, 3.47, 16.509], [6.464, 2.999, 23.832], [6.244, 1.919, 19.829], [0.679, 5.746, 16.631], [9.964, 4.433, 22.301], [9.99, 4.562, 20.214], [4.725, 5.835, 21.819], [9.97, 0.557, 23.778], [1.214, 0.591, 21.82], [4.72, 7.095, 23.401], [0.511, 0.288, 13.71], [8.178, 3.582, 18.6], [9.973, 8.248, 23.831], [8.221, 8.564, 22.017], [4.722, 8.562, 22.012], [8.336, 1.093, 17.985], [7.993, 9.327, 14.503], [4.718, 1.848, 23.404], [6.233, 9.739, 20.21], [4.685, 5.466, 19.498], [9.055, 3.318, 13.731], [8.195, 1.835, 19.782], [7.614, 8.938, 17.533], [1.215, 1.848, 23.402], [10.126, 9.575, 19.998], [1.214, 3.315, 22.011], [1.217, 7.098, 23.397], [1.837, 9.906, 17.99], [2.056, 4.854, 15.338], [8.168, 2.842, 16.753], [6.474, 0.557, 23.775], [4.717, 3.309, 22.009], [2.967, 5.806, 23.763], [9.97, 9.685, 22.304], [8.213, 5.841, 21.82], [2.966, 4.428, 22.298], [8.215, 3.314, 22.013], [1.209, 5.839, 21.817], [9.778, 6.448, 18.119], [3.014, 4.563, 20.135], [6.589, 6.187, 18.241], [9.439, 8.413, 18.48], [1.902, 7.279, 16.999], [2.968, 8.246, 23.829], [2.588, 1.926, 19.773], [4.567, 0.85, 19.685], [4.365, 4.89, 17.41], [6.468, 5.806, 23.777], [4.019, 1.986, 17.668], [6.468, 8.247, 23.834], [3.319, 8.534, 17.55], [6.473, 9.681, 22.306], [8.226, 0.59, 21.822], [1.309, 0.293, 19.685], [8.253, 5.555, 19.587], [6.466, 4.432, 22.303], [3.494, 9.874, 15.84], [9.965, 2.999, 23.831], [2.968, 0.556, 23.771], [8.219, 7.095, 23.405], [2.966, 2.997, 23.829], [4.929, 10.024, 18.08], [9.596, 4.168, 16.167], [1.22, 8.565, 22.007], [9.964, 5.807, 23.773], [2.971, 9.681, 22.304], [3.082, 9.906, 20.238], [9.948, 9.371, 16.78], [4.782, 8.698, 11.372], [7.013, 6.85, 14.802], [8.271, 10.298, 16.186], [1.256, 10.264, 15.848], [8.556, 5.356, 14.744], [1.655, 2.084, 15.675], [4.799, 0.758, 16.34], [6.708, 1.172, 15.989], [5.037, 7.781, 16.654], [7.007, 4.429, 15.808], [5.811, 5.998, 16.419], [5.839, 8.92, 13.086], [4.244, 6.955, 12.418], [4.4, 4.429, 12.986], [4.312, 7.405, 19.148], [10.428, 1.913, 19.672], [1.396, 5.487, 13.103], [0.237, 2.237, 14.297], [9.367, 1.487, 15.65], [1.467, 4.147, 17.821]]}, "structure_after_r2SCAN": {"cell_angstrom": [10.5, 10.5, 29.0], "elements": "O O Si O O O O Si Si O O Si O O O Si O O Si Si Si O O Si O O O Si O O Si Si O O O O O Si Si O O O Si Si O O Si O O Si O O O O O O O O O Si O Si Si O O O O Si Si O O Si O Hf O Hf O Hf Hf O O Hf Hf O O O O Hf O O O O O O O Hf O Hf O Hf O Hf O O Hf O O Hf O O O Hf O Hf O O O O O Hf O O O Hf O O O O Hf Hf O Hf Hf Hf O O O Hf O O O O O Hf O O Sn O Sn Ca Sn O Sn O O O Sn O O O O O Ca Sn O O", "tags": "0111010001010011100100100000110011000100101011101110101000011010111101111122111211212222112221121111121221112222222211111211121212211212222112221111111111111111111111", "positions_angstrom": [[2.293, 9.936, 7.142], [7.744, 0.515, 9.924], [7.321, 8.314, 13.571], [2.988, 5.258, 10.886], [10.026, 10.475, 7.347], [10.078, 5.752, 12.024], [7.614, 9.796, 6.038], [3.198, 8.731, 6.547], [0.568, 2.601, 8.615], [4.032, 1.846, 12.698], [9.346, 1.275, 5.25], [2.71, 2.111, 11.786], [1.461, 1.271, 8.622], [9.196, 4.045, 5.381], [6.528, 2.792, 13.242], [6.492, 6.371, 9.712], [8.186, 7.619, 12.364], [6.15, 9.936, 8.194], [1.002, 10.329, 8.041], [7.866, 3.424, 12.623], [3.392, 6.002, 7.424], [3.493, 7.612, 7.7], [7.693, 5.086, 12.636], [0.441, 7.893, 5.747], [5.853, 1.203, 6.232], [0.282, 7.858, 7.389], [1.754, 5.787, 7.49], [6.083, 5.442, 6.689], [8.047, 6.107, 10.171], [3.318, 2.798, 10.428], [0.398, 6.431, 8.199], [9.341, 2.633, 6.171], [5.61, 5.304, 10.611], [1.604, 3.052, 12.631], [2.081, 8.043, 5.475], [0.166, 2.857, 7.073], [4.703, 9.292, 6.066], [2.915, 4.166, 9.649], [6.062, 10.117, 6.577], [10.09, 9.16, 5.166], [4.613, 2.781, 15.01], [6.029, 2.026, 8.693], [4.427, 5.537, 11.686], [9.2, 10.286, 5.942], [0.824, 9.466, 9.367], [1.374, 3.879, 9.215], [0.648, 10.478, 12.038], [9.614, 5.577, 7.603], [9.813, 0.664, 11.447], [4.934, 2.967, 13.436], [9.732, 2.349, 9.441], [6.267, 6.156, 8.132], [10.455, 6.464, 14.715], [4.55, 5.86, 6.222], [1.994, 0.703, 11.451], [10.116, 6.56, 5.235], [7.469, 5.895, 5.916], [5.995, 3.833, 6.693], [8.076, 2.392, 7.15], [6.197, 0.516, 9.404], [5.172, 0.046, 10.56], [9.087, 5.544, 6.027], [8.853, 1.516, 10.477], [3.85, 4.76, 8.393], [0.768, 8.864, 11.786], [3.004, 8.376, 10.502], [6.048, 7.843, 10.098], [1.416, 8.342, 10.338], [6.465, 2.39, 7.175], [8.103, 2.736, 11.234], [0.763, 6.916, 9.727], [8.622, 6.219, 11.679], [6.686, 4.923, 20.006], [6.455, 8.514, 18.599], [4.98, 0.758, 21.588], [8.472, 2.02, 23.167], [8.233, 7.737, 19.439], [1.462, 3.639, 19.512], [3.152, 3.575, 16.365], [6.718, 3.171, 23.596], [6.482, 2.079, 19.636], [0.92, 5.87, 16.439], [10.218, 4.606, 22.064], [10.236, 4.721, 19.979], [4.979, 6.008, 21.582], [10.225, 0.73, 23.541], [1.468, 0.764, 21.583], [4.974, 7.268, 23.164], [0.615, 0.398, 13.609], [8.405, 3.714, 18.408], [10.228, 8.421, 23.594], [8.475, 8.736, 21.78], [4.977, 8.735, 21.775], [8.527, 1.21, 17.795], [8.158, 9.485, 14.27], [4.973, 2.02, 23.167], [6.517, 9.905, 19.973], [4.925, 5.615, 19.299], [9.208, 3.403, 13.568], [8.429, 1.955, 19.591], [7.844, 9.05, 17.292], [1.47, 2.021, 23.165], [10.364, 9.724, 19.756], [1.469, 3.488, 21.774], [1.471, 7.271, 23.16], [2.071, 10.023, 17.763], [2.279, 4.934, 15.148], [8.342, 2.96, 16.585], [6.728, 0.73, 23.538], [4.972, 3.482, 21.772], [3.221, 5.978, 23.526], [10.225, 9.858, 22.067], [8.468, 6.014, 21.583], [3.22, 4.601, 22.061], [8.469, 3.487, 21.776], [1.463, 6.011, 21.58], [10.01, 6.58, 17.875], [3.258, 4.71, 19.903], [6.823, 6.336, 18.002], [9.676, 8.545, 18.25], [2.137, 7.406, 16.759], [3.222, 8.418, 23.592], [2.815, 2.074, 19.526], [4.81, 1.013, 19.449], [4.577, 5.001, 17.208], [6.723, 5.979, 23.54], [4.292, 2.099, 17.495], [6.722, 8.42, 23.597], [3.56, 8.643, 17.35], [6.728, 9.854, 22.069], [8.48, 0.763, 21.585], [1.549, 0.434, 19.447], [8.497, 5.696, 19.358], [6.721, 4.605, 22.066], [3.731, 9.996, 15.616], [10.22, 3.172, 23.594], [3.222, 0.729, 23.534], [8.474, 7.268, 23.168], [3.221, 3.17, 23.592], [5.183, 10.138, 17.854], [9.812, 4.277, 15.964], [1.474, 8.738, 21.77], [10.218, 5.98, 23.536], [3.225, 9.854, 22.067], [3.336, 10.063, 19.995], [10.162, 9.495, 16.544], [4.82, 8.702, 11.342], [7.29, 6.969, 14.667], [8.488, 10.423, 15.968], [1.505, 10.319, 15.634], [8.779, 5.45, 14.564], [1.849, 2.172, 15.549], [5.02, 0.87, 16.135], [6.92, 1.288, 15.795], [5.216, 7.879, 16.367], [7.211, 4.545, 15.622], [6.009, 6.108, 16.211], [5.943, 8.922, 13.002], [4.274, 6.96, 12.367], [4.5, 4.438, 12.895], [4.559, 7.553, 18.916], [10.663, 2.054, 19.434], [1.538, 5.588, 12.981], [0.409, 2.354, 14.203], [9.545, 1.624, 15.496], [1.678, 4.294, 17.63]]}, "run_times": ["melt and quench of 2 cells with the learned potential PET-MAD, 64 runs (166 atoms): 2,030 to 5,473 s each on 4 vCPUs (AMD EPYC, Intel Xeon).", "r²SCAN relaxation, 126 runs (166 atoms): 122 to 878 s each on 16 vCPUs (AMD EPYC, Intel Xeon).", "HSE06 single point, 4 runs (166 atoms): 543 to 712 s each on 16 vCPUs (AMD EPYC, Intel Xeon)."]}